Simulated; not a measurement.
{"formula": "Bi6FeNb3O18", "space_group": "P1", "property": "band gap", "method": {"name": "HSE06, without phonons or spin–orbit coupling, but for the values that name the coupling", "program": "dft", "known_error": "In our tests on 44 magnetic insulators of 3d metals, HSE06 missed the measured gap, mostly an edge of absorption, by 0.7 eV on average, and was usually too wide."}, "notes": ["Whether the gap is direct is judged in the zone of the magnetic cell, which is twice as large as the crystal's primitive cell and folds its bands.", "Excitations within a partly filled d shell can absorb light far below this gap.", "That is with the moments along c, and is only an estimate, since a magnet's band edges may be other states in the two methods.", "The remaining notes are on the crystal's structure and ground state.", "r²SCAN+U can choose the wrong magnetic order, or give one to a crystal that really has none."], "structure": {"cell": {"a": 5.44, "b": 5.501, "c": 13.093, "alpha": 90.2, "beta": 101.65, "gamma": 90.24}, "sites": [["Bi", "1a", 0, 0, 0], ["Bi", "1a", 0.0399, 0.5111, 0.1948], ["Bi", "1a", 0.2661, 0.509, 0.6153], ["Bi", "1a", 0.4432, 0.4691, -0.0043], ["Bi", "1a", 0.5887, 0.99, 0.1997], ["Bi", "1a", 0.7448, 1.0124, 0.6157], ["Fe", "1a", 0.3341, 0.0652, 0.7767], ["Nb", "1a", 0.1676, 0.0591, 0.4279], ["Nb", "1a", 0.6678, 0.561, 0.4285], ["Nb", "1a", 0.8417, 0.5696, 0.7793], ["O", "1a", 0.026, 0.305, 0.7303], ["O", "1a", 0.0282, 0.0651, 0.2878], ["O", "1a", 0.0944, 0.7959, 0.7327], ["O", "1a", 0.247, 0.2742, 0.1003], ["O", "1a", 0.2697, 0.7697, 0.1008], ["O", "1a", 0.329, 0.1111, 0.5989], ["O", "1a", 0.3455, 0.0947, 0.921], ["O", "1a", 0.3699, 0.3777, 0.4253], ["O", "1a", 0.4648, 0.8795, 0.4281], ["O", "1a", 0.5278, 0.3925, 0.7676], ["O", "1a", 0.6435, 0.8851, 0.7673], ["O", "1a", 0.6665, 0.5897, 0.2877], ["O", "1a", 0.6707, 0.6074, 0.5977], ["O", "1a", 0.7505, 0.2745, 0.1006], ["O", "1a", 0.7781, 0.7738, 0.1031], ["O", "1a", 0.9064, 0.3067, 0.468], ["O", "1a", 0.968, 0.5627, 0.9194], ["O", "1a", 0.9698, 0.8057, 0.4714]], "relaxed_in": "r²SCAN+U (U = 2.5 eV on Fe)", "starting_structure": "a calculated one from the Materials Project"}, "values": {"band_gap_eV": 3.59, "gap_type": "indirect", "least_direct_gap_eV": 3.69, "band_gap_with_spin_orbit_eV": 3.53, "sizes_of_the_largest_moments_within_atomic_spheres_μB": {"Fe": 3.92, "O": 0.19}}, "ground_state": {"method": "r²SCAN+U", "program": "dft", "energy_above_hull_meV_per_atom": 0, "band_gap_eV": 2.7, "band_gap_with_spin_orbit_eV": 2.64, "magnetic_order": "antiferromagnetic"}, "notes_on_the_results": {"notes": ["The gap with spin–orbit coupling is HSE06's, less the 0.06 eV that the coupling takes from the gap in r²SCAN+U on this structure."]}, "run_times": {"this_property": ["HSE06 single point with band energies (56 atoms, 8 k-points, bands at 5 k-points, spin-polarised): 4.9 min on 32 vCPUs (AMD EPYC)."]}}